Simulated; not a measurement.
{"formula": "HfCoAl", "space_group": "P-62m", "property": "magnetic moments under pressure", "method": {"name": "r²SCAN, from cells of slightly less and more volume with the shape and atoms relaxed, at 0 K", "program": "dft", "known_error": "In our tests of r²SCAN on three strongly magnetic metals, the net moment's fall with pressure was within 12% of the measured one in two of them, but three times too small in YFe₂, and in 29 crystals whose d ln m/d ln V was 1 or more, another meta-GGA found no magnetic order in half, and typically differed by a factor of two in the rest."}, "notes": ["The values leave out spin–orbit coupling.", "The remaining notes are on the crystal's structure and ground state.", "r²SCAN puts the magnetic metals Cr, Fe and Co too low in energy beside many of their compounds, so one that has been made can seem unstable, most of all where that element is among its competing phases.", "r²SCAN can give a metal moments that are too large, or that the real one lacks, and can choose the wrong order."], "caution": "The crystal's structure or ground state is in some doubt; see the notes after the results.", "values": {"log_moment_slope_with_log_volume": 2.99, "hydrostatic_bulk_modulus_GPa": 148}, "structure": {"cell": {"a": 6.993, "c": 3.258}, "sites": [["Hf", "3f", 0.405, 0, 0], ["Co", "1a", 0, 0, 0], ["Co", "2d", "1/3", "2/3", 0.5], ["Al", "3g", 0.743, 0, 0.5]], "relaxed_in": "r²SCAN", "starting_structure": "a calculated one from the Open Quantum Materials Database"}, "ground_state": {"method": "r²SCAN", "program": "dft", "energy_above_hull_meV_per_atom": 11, "magnetic_order": "ferrimagnetic", "kind_of_order_is_decided_in_this_method": false}, "notes_on_the_results": {"notes": ["With 2% less and more volume (steps of 0.02 in ln V), and the shape and atoms relaxed, in the same magnetic order, the pressure changes by +3.08 and −2.84 GPa, which is a bulk modulus of 148 GPa. Each 1% of volume changes a by 0.28% and c by 0.44%.", "The integral of the spin density's size, which is 0.40 μB per atom, changes by −6.03% when squeezed and by +5.95% when stretched, so d ln m/d ln V is 2.99. The net moment changes by −0.008 and +0.007 μB per formula unit.", "The remaining notes are on the crystal's structure and ground state.", "The magnetic order is undecided, since most of the net moment is that of Co spins, alone or in chains or layers, on which the other spins' couplings largely cancel, and no order was obtained that differs only in that these alternate."]}, "run_times": {"this_property": ["r²SCAN relaxation in a fixed cell, 5 runs (9 atoms, 735 k-points, spin-polarised): from 24 s (1 step) to 50 s (3 steps) on 16 vCPUs (Intel Xeon), summing to 3.2 min."]}}